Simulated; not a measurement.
{"formula": "Zr3Ni12Ga", "space_group": "P4/mmm", "property": "magnetic ground state among collinear orders", "method": {"name": "r²SCAN", "program": "dft", "known_error": "On metals of V to Ni other than oxides and halides in our tests, it told rightly whether a magnet has a net moment or is an antiferromagnet in 82 of 96, made strong magnets' net moments 14% too large on average, and gave moments to 13 of 22 that have no magnetic order. Its competing phases and elements may have used any of our builds. Put on one zero, their energies agreed within 0.13 meV per atom in nine of ten, but about one magnetic run in fifty ended in another state."}, "notes": ["The moments are spins alone, and a site's is that within a sphere whose radius is about 0.4 of its atom's shortest bond.", "A label such as Ni2 counts that element's sites, in the structure's order.", "Moments that are too large can reverse the polarisation's sign, as they do in iron.", "In our tests r²SCAN made most magnetic metals' net moments too large, a few by over half. A weak moment can be several times too large, and even a large one may not be real."], "caution": "Some of these results are doubtful; see the notes after them.", "structure": {"cell": {"a": 3.693, "c": 14.505}, "sites": [["Zr", "1a", 0, 0, 0], ["Zr", "2g", 0, 0, 0.259], ["Ni", "1c", 0.5, 0.5, 0], ["Ni", "1d", 0.5, 0.5, 0.5], ["Ni", "2h", 0.5, 0.5, 0.2563], ["Ni", "4i", 0, 0.5, 0.1282], ["Ni", "4i", 0, 0.5, 0.3856], ["Ga", "1b", 0, 0, 0.5]], "relaxed_in": "r²SCAN", "starting_structure": "a calculated one from the Alexandria database"}, "values": {"magnetic_order": "ferromagnetic", "kind_of_order_is_decided_in_this_method": false, "net_moment_μB_per_formula_unit": 0.24, "magnetisation_T": 0.014, "site_moments_μB": {"Ni2": 0.14, "Ni5": 0.04}, "spin_polarisation_at_fermi_level_percent": -55, "list_of_orders": [{"order": "parallel spins", "energy_meV_per_magnetic_atom": 0}, {"order": "no moments", "energy_meV_per_magnetic_atom": 3.9}]}, "ground_state": {"method": "r²SCAN", "program": "dft", "energy_above_hull_meV_per_atom": 19}, "notes_on_the_results": {"notes": ["By their coarse meshes of k-points, the list's energies can be several meV off.", "The polarisation is averaged over about 0.1 eV, and is negative since it favours the minority spin.", "The magnetic order is undecided, since the lowest states are too close to rank with confidence. The values are for one of them. DFT often gives a metal weak moments that the real one lacks, so this one's may not be real.", "No state is clearly lower than this one, of those found from seven collinear starts. The list's distances and energies, per magnetic atom, are from rougher runs with fewer k-points, on the structure relaxed from parallel spins. With the full k-points, and relaxed only where that promised a gain, the best other state lies 2.8 meV per magnetic atom higher. One rougher run, whose opposed spins are slight within the atomic spheres, ended 0.1 meV per magnetic atom above parallel spins, and isn't counted among the other states. The atoms that count as magnetic here are 1/12 of the Ni."]}}